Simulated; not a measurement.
{"formula": "LiBa2AsO", "space_group": "P2_1/m", "property": "orbital make-up of the electronic states", "method": {"name": "r²SCAN+rVV10, with Löwdin's projections of the states", "program": "our DFT code", "known_error": "In our tests on 61 crystals, our DFT code and VASP agreed within 0.05 eV on a centre and 1 point on a share nine times in ten, but another choice of orbitals often changes a share by 10 to 60% of itself, and typically moves a centre by 0.1 eV, or by 0.3 for an early metal's d and 0.7 for a metal's p."}, "notes": ["Our DFT code projects the states on free atoms' orbitals, made orthogonal by Löwdin's method, and our own script averages over energy, so counts and shares are approximate.", "A shell's centre is the mean energy of the middle 80% of its filled states, over all its element's atoms, and its marks are the means around their 10% and 90% points. Its count includes its share of the bonds, so a formally empty shell has one too.", "What a shell has below the lowest energy that is counted, as in the 2s bands of N, O and F, is left out, so its count can be short.", "Energies are from the valence-band top, and states are counted down to −12 eV, or −17 for Ba 5p and As 4s. A shell may have gaps between its marks, so its centre is a mean and needn't be a level. Weight in a distant band can pull a mark far out, and the centre too.", "The shares of the highest filled and the lowest empty state are means over any states that are degenerate with them. Those within 0.3 eV can differ, since a flatter band nearby can outweigh that state.", "The rest of the states lies in shells that aren't named, such as most elements' outer s, or in no orbital, as between the atoms. Most metals' empty p shells aren't projected on, so their neighbours' counts and shares take in part of that weight.", "The empty d shell of Ba is projected on for the shares, and not for the counts.", "The d shell of Ba is wide enough to take in part of the neighbours' states, so its weight in the filled states can be too high.", "These states are calculated without spin–orbit coupling, which would split Ba 5p.", "The remaining notes are on the crystal's structure and ground state.", "The gap in r²SCAN+rVV10 is typically 20 to 30% too narrow, by our tests."], "values": {"filled_shells": {"Ba 5p": {"electrons_per_atom": 5.9, "centre_eV": -12.92, "lower_mark_eV": -13.4, "upper_mark_eV": -12.4}, "As 4s": {"electrons_per_atom": 1.8, "centre_eV": -8.93, "lower_mark_eV": -9.5, "upper_mark_eV": -8.8}, "As 4p": {"electrons_per_atom": 4.9, "centre_eV": -0.91, "lower_mark_eV": -1.6, "upper_mark_eV": -0.4}, "O 2p": {"electrons_per_atom": 5.3, "centre_eV": -2.72, "lower_mark_eV": -2.9, "upper_mark_eV": -2.2}}, "shares_within_0.3_eV_of_the_valence_band_top_percent": {"As 4p": 78, "Ba 5d": 15, "O 2p": 3, "the rest": 4}, "shares_within_0.3_eV_of_the_conduction_band_bottom_percent": {"Ba 5d": 93, "As 4p": 2, "O 2p": 1, "the rest": 4}, "shares_of_the_highest_filled_state_percent": {"As 4p": 81, "Ba 5d": 8, "O 2p": 7, "the rest": 4}, "shares_of_the_lowest_empty_state_percent": {"Ba 5d": 96, "the rest": 3}}, "structure": {"cell": {"a": 6.961, "b": 4.332, "c": 8.576, "beta": 107.48}, "sites": [["Li", "2e", 0.0537, 0.25, 0.2497], ["Ba", "2e", 0.6893, 0.25, 0.8867], ["Ba", "2e", 0.7151, 0.25, 0.4601], ["As", "2e", 0.1578, 0.25, 0.8002], ["O", "2e", 0.3322, 0.25, 0.3352]], "relaxed_in": "r²SCAN+rVV10", "starting_structure": "a calculated one from the Alexandria database"}, "ground_state": {"method": "r²SCAN+rVV10", "program": "our DFT code", "energy_above_hull_meV_per_atom": 26, "magnetic_order": "none"}, "notes_on_the_results": {"notes": ["The highest energy at which Ba 5p holds most of the states is −12.38 eV, and the next band begins 3.25 eV above that."]}, "run_times": {"this_property": ["Our DFT code, r²SCAN+rVV10 single point with density of states, 2 runs (10 atoms, 72 k-points, 819-point k-mesh for the density of states): 33 to 36 s each on 16 vCPUs (Intel Xeon).", "Of these, the runs added for the analysis of the shells (methods run: r²SCAN+rVV10) used 9.6 vCPU-minutes.", "Of these, the runs added for the analysis of the band edges (methods run: r²SCAN+rVV10) used 8.8 vCPU-minutes.", "A calculation may also rest on runs that weren't added for it."]}}